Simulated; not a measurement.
{"formula": "TiVZn", "space_group": "P2_1/m", "property": "relaxed structure and formation energy", "method": {"name": "r²SCAN", "program": "dft", "known_error": "On magnetic metals in our tests, it missed measured formation enthalpies by 0.08 eV per atom and volumes by 2% on average. Its competing phases and elements may have used any of our builds. Put on one zero, their energies agreed within 0.13 meV per atom in nine of ten, but about one magnetic run in fifty ended in another state."}, "notes": ["A learned potential took the relaxation's first steps, and DFT finished it. No distortion of lower symmetry was looked for, except any that an order of spins or orbitals brings, so the crystal may be unstable against one.", "The hull is built from a list of measured and predicted phases of these elements, in the same method. Most of those were relaxed by a learned potential and then loosely by DFT, which in a few left the potential's cell as it was.", "In our tests the cohesive energies of 22 transition metals missed by 0.4 eV per atom on average, and a compound carries its elements' errors in proportion.", "The states at the Fermi level are averaged over about 0.1 eV.", "The formation energy is relative to ω-Ti (lower in r²SCAN than its usual form), bcc V and hcp Zn.", "Our list of phases has no other structure of this formula, so none was compared.", "r²SCAN can give a metal moments that are too large, or that the real one lacks, and can choose the wrong order."], "structure": {"cell": {"a": 2.81, "b": 4.318, "c": 7.423, "beta": 94.25}, "sites": [["Ti", "2e", 0.0059, 0.25, 0.2462], ["V", "2e", 0.664, 0.25, 0.5688], ["Zn", "2e", 0.462, 0.25, 0.9084]], "relaxed_in": "r²SCAN", "before_relaxation": {"source": "a calculated one from the Alexandria database", "space_group": "P2_1/m", "cell": {"a": 2.788, "b": 4.281, "c": 7.521, "beta": 93.66}, "sites": [["Ti", "2e", 0.0036, 0.25, 0.2467], ["V", "2e", 0.648, 0.25, 0.5635], ["Zn", "2e", 0.4672, 0.25, 0.9067]]}}, "values": {"formation_energy_eV_per_atom": -0.131, "energy_above_hull_meV_per_atom": 44, "cohesive_energy_eV_per_atom": 3.74, "band_gap_eV": 0.0, "states_at_fermi_level_per_eV_per_atom": 0.45, "unenhanced_sommerfeld_coefficient_mJ_per_K2_per_mol_of_atoms": 1.06, "density_g_per_cm3": 6.07, "volume_Å3_per_atom": 14.97, "magnetic_order": "antiferromagnetic", "kind_of_order_is_decided_in_this_method": true, "net_moment_μB_per_formula_unit": 0.0, "dimensions_of_bonding": 3, "is_polar": false, "nearest_neighbours_Å": {"V–V": 2.53, "Zn–Zn": 2.55, "Ti–V": 2.65}, "neighbours": {"Ti": "6 V at 2.65 to 3.24 Å, 6 Zn at 2.74 to 2.91 Å and 2 Ti at 2.81 Å", "V": "6 V (2 at 2.53, 2 at 2.81 and 2 at 3.09 Å), 1 Zn at 2.62 Å and 6 Ti at 2.65 to 3.24 Å", "Zn": "4 Zn (2 at 2.55 and 2 at 2.81 Å), 1 V at 2.62 Å and 6 Ti at 2.74 to 2.91 Å"}, "lowest_mixture_of_other_formulas": [{"formula": "TiZn", "space_group": "P4/mmm", "share_of_atoms": 0.667, "formation_energy_eV_per_atom": -0.263, "structure_is_by_analogy": true}, {"formula": "V", "share_of_atoms": 0.333}], "energy_above_that_mixture_meV_per_atom": 44}, "run_times": {"relaxation_and_ground_state": ["The learned potential PET-OMat, first guess at the structure, which DFT may not use (6 atoms): 9 s on 4 vCPUs (AMD EPYC).", "r²SCAN single point, 15 runs (6 atoms): from 8 s (504 k-points, light settings) to 38 s (504 k-points, spin-polarised, light settings) on 4 vCPUs (AMD EPYC), summing to 5.3 min.", "r²SCAN single point, 26 runs (spin-polarised): from 5 s (12 atoms, 240 k-points, light settings) to 26 s (12 atoms, 560 k-points) on 16 vCPUs (AMD EPYC), summing to 6.1 min.", "r²SCAN relaxation (6 atoms, 432 k-points, spin-polarised, 10 steps): 3.3 min on 16 vCPUs (AMD EPYC).", "r²SCAN relaxation, 3 runs (12 atoms, spin-polarised): from 23 s (240 k-points, 7 steps) to 33 s (240 k-points, 9 steps) on 16 vCPUs (AMD EPYC), summing to 80 s.", "r²SCAN single point (6 atoms, 480 k-points, spin-polarised, light settings): 90 s on 4 vCPUs (AMD EPYC).", "r²SCAN single point with band energies (12 atoms, 560 k-points, bands at 356 k-points, spin-polarised): 40 s on 16 vCPUs (AMD EPYC).", "Together these used 3.5 vCPU-hours."]}}